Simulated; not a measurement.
{"formula": "Y3Cu2Ga", "space_group": "P4/mmm", "property": "electric field gradients and quadrupole couplings", "method": {"name": "r²SCAN", "program": "dft", "known_error": "In our tests on 74 crystals, 83 quadrupole couplings of various elements lay typically 10% from the measured ones, and within 25% four times in five, though small ones can be far off."}, "notes": ["The gradients are for atoms at rest. Vzz is the tensor's principal value of largest size. A coupling is the size of eQVzz/h, for the isotope's tabulated quadrupole moment Q (Stone, IAEA, INDC(NDS)-0833, 2021). A site's number counts its element's sites in the structure's order."], "caution": "Some of these results are doubtful; see the notes after them.", "values": {"sites": {"Y1": {"Vzz_1e21_V_per_m2": -2.4, "asymmetry": 0.0}, "Y2": {"Vzz_1e21_V_per_m2": -0.5, "asymmetry": 0.0}, "Cu": {"Vzz_1e21_V_per_m2": 0.65, "asymmetry": 0.0, "Vzz_axis": "along c", "isotope": "63Cu", "quadrupole_coupling_size_MHz": 3.48, "highest_NQR_line_MHz": 1.74}, "Ga": {"Vzz_1e21_V_per_m2": -3.78, "asymmetry": 0.0, "isotope": "69Ga", "quadrupole_coupling_size_MHz": 15.6, "highest_NQR_line_MHz": 7.82}}}, "structure": {"cell": {"a": 3.485, "c": 10.602}, "sites": [["Y", "1a", 0, 0, 0], ["Y", "2g", 0, 0, 0.3263], ["Cu", "2h", 0.5, 0.5, 0.1647], ["Ga", "1d", 0.5, 0.5, 0.5]], "relaxed_in": "r²SCAN", "starting_structure": "a calculated one from the Alexandria database"}, "ground_state": {"method": "r²SCAN", "program": "dft", "energy_above_hull_meV_per_atom": 51, "magnetic_order": "none"}, "notes_on_the_results": {"notes": ["At Cu, a coarser mesh of k-points changes the gradient by 14%.", "By Löwdin's projections, Cu's d orbitals hold 9.70 electrons, and dxy + dx²−y² − (dxz + dyz)/2 − dz² is −0.01, with z along the axis of Vzz. These counts move charge from anions to cations, so they compare only between sites with like neighbours, and to about 0.03 electron. A positive imbalance makes Vzz more positive, but uneven p orbitals, which aren't counted, often outweigh it.", "At Y1, Y2 and Ga, a coarser mesh of k-points may change the gradient by up to a quarter, or by 0.04 × 10²¹ V/m² where it is small.", "The remaining notes are on the crystal's structure and ground state.", "Another structure of this formula, one from Alexandria in space group P-3m1, lies 8 meV per atom below the crystal."]}, "run_times": {"this_property": ["r²SCAN single point with electric field gradients (6 atoms, 3,240 k-points): 10 s on 16 vCPUs (AMD EPYC).", "r²SCAN single point with electric field gradients (6 atoms, 1,352 k-points): 16 s on 4 vCPUs (AMD EPYC).", "r²SCAN single point (6 atoms, 726 k-points): 19 s on 4 vCPUs (AMD EPYC).", "Together these used 5.0 vCPU-minutes."]}}